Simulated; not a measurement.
{"formula": "BaBPO5", "space_group": "P3_221", "property": "band gap under pressure", "method": {"name": "r²SCAN, from cells of slightly less and more volume with the shape and atoms relaxed, at 0 K", "program": "dft", "known_error": "In our tests of r²SCAN on nine mostly stiff crystals without moments, the gap's dE/d ln V was on average 1.0 eV from the measured one and its dE/dP 7 meV per GPa, though a soft crystal's error per GPa can be many times that."}, "notes": ["The remaining notes are on the crystal's structure and ground state.", "The gap in r²SCAN is typically 20 to 30% too narrow, by our tests."], "structure": {"cell": {"a": 7.136, "c": 6.996}, "sites": [["Ba", "3a", 0.3939, 0, "2/3"], ["B", "3a", 0.9069, 0, "2/3"], ["P", "3b", 0.3891, 0, "1/6"], ["O", "3b", 0.9596, 0, "1/6"], ["O", "6c", 0.1391, 0.3216, 0.9633], ["O", "6c", 0.1433, 0.5702, 0.7006]], "relaxed_in": "r²SCAN", "starting_structure": "a measured one from the Crystallography Open Database"}, "values": {"gap_slope_with_pressure_meV_per_GPa": 62.5, "gap_slope_with_log_volume_eV": -5.51, "least_direct_gap_slope_with_log_volume_eV": -5.51, "hydrostatic_bulk_modulus_GPa": 88.0}, "ground_state": {"method": "r²SCAN", "program": "dft", "energy_above_hull_meV_per_atom": 0, "band_gap_eV": 6.4, "magnetic_order": "none"}, "notes_on_the_results": {"notes": ["With 2% less and more volume (steps of 0.02 in ln V), and the shape and atoms relaxed, the pressure changes by +1.87 and −1.65 GPa, which is a bulk modulus of 88.0 GPa. Each 1% of volume changes a by 0.38% and c by 0.23%.", "The r²SCAN gap changes by +109 meV when squeezed and by −111 meV when stretched, so dE/d ln V is −5.51 eV and dE/dP is 62.5 meV per GPa.", "The gap stays direct, so the least direct gap has nearly the same slope."]}, "run_times": {"this_property": ["r²SCAN relaxation in a fixed cell, 5 runs (24 atoms, 144 k-points): from 11 s (1 step) to 34 s (3 steps) on 16 vCPUs (AMD EPYC), summing to 1.9 min.", "r²SCAN single point with band energies, 2 runs (24 atoms, 48 k-points, bands at 33 k-points): 12 to 13 s each on 16 vCPUs (AMD EPYC).", "r²SCAN single point with band energies (24 atoms, 48 k-points, bands at 20 k-points): 20 s on 4 vCPUs (AMD EPYC).", "Together these used 39 vCPU-minutes."]}}